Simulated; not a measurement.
{"formula": "Er3Al5O12", "space_group": "Ia-3d", "property": "relaxed structure and ground state", "method": {"name": "optB86b-vdW", "program": "VASP 6.6.1", "in_general": "The crystal is relaxed with density functional theory in VASP, a plane-wave PAW code, using optB86b-vdW, a nonlocal van der Waals functional, with spin. DFT starts from a learned potential's guess (PET-MAD or PET-OMat) where that lies near the starting structure, and from the starting structure too where the guess goes far. A few collinear magnetic orders are tried wherever a moment survives, and the relaxation keeps the starting symmetry unless such an order lowers it. All this is at 0 K, for perfectly ordered crystals, without zero-point energy, spin–orbit coupling or a Hubbard U. VASP gives the energies, forces and stresses, and our own optimiser moves the atoms and the cell, with the stress corrected for the finite cutoff.", "caveats": ["Holding 4f in the core can leave false steps in formation energy against La and Lu, which keep it in the valence. We haven't measured them in optB86b-vdW. A frozen 4f shell overstates the lanthanides' contraction. In our r²SCAN tests against measured cells, insulators' volumes were typically 2% too large with Pr or Nd and 1 to 2% too small with Dy to Tm, against 0.5% too large with Y, La or Lu.", "Our PAW files hold the 4f electrons of Er in the core, as those of a trivalent ion, so its 4f moments and levels are left out unless a method treats that shell by name."]}, "notes": ["Er is calculated as trivalent, with its 4f electrons held in the core, so their moment and levels are left out.", "Holding 4f in the core can leave false steps in formation energy against La and Lu, which keep it in the valence. We haven't measured them in optB86b-vdW. A frozen 4f shell overstates the lanthanides' contraction. In our r²SCAN tests against measured cells, insulators' volumes were typically 2% too large with Pr or Nd and 1 to 2% too small with Dy to Tm, against 0.5% too large with Y, La or Lu."], "values": {"volume_Å3_per_atom": 10.75, "density_g_per_cm3": 6.4, "formation_energy_eV_per_atom": -3.504, "band_gap_eV": 4.77, "least_direct_gap_eV": 4.77, "magnetic_order_without_4f_moments": "none"}, "structure": {"cell": {"a": 11.981}, "sites": [["Er", "24c", 0.125, 0, 0.25], ["Al", "16a", 0, 0, 0], ["Al", "24d", 0.375, 0, 0.25], ["O", "96h", 0.03, 0.0524, 0.6492]], "relaxed_in": "optB86b-vdW", "starting_structure": "a measured one from the Crystallography Open Database", "before_relaxation": {"space_group": "Ia-3d", "cell": {"a": 11.983}, "sites": [["Er", "24c", 0.125, 0, 0.25], ["Al", "16a", 0, 0, 0], ["Al", "24d", 0.375, 0, 0.25], ["O", "96h", 0.0303, 0.051, 0.649]]}}, "measured": ["Measured at 295 K: a = 11.983 Å (Dobrzycki et al., Inorganic Chemistry, 2004; COD 4312132). The relaxed volume is 0.1% smaller. In the measured cell, the relaxed fractional coordinates put every atom within 0.02 Å of its measured place."], "notes_on_the_results": {"notes": ["Relaxed Er₃Al₅O₁₂: space group Ia-3d, 80 atoms in the primitive cell, 10.75 Å³ per atom, 6.40 g/cm³", "Neighbours: Er has 8 O (4 at 2.30 and 4 at 2.41 Å). Al1 has 6 O at 1.93 Å [AlO₆ octahedron, angles 86 to 94°]. Al2 has 4 O at 1.77 Å [AlO₄ tetrahedron, angles 100 to 114°]. O has 2 Al at 1.77 and 1.93 Å (129° apart) and 2 Er at 2.30 and 2.41 Å. The shortest Er–Al distance is 3.00 Å, Al–Al 3.35 Å and Er–Er 3.67 Å.", "Formation energy: −3.504 eV per atom, from hcp Er (space group P6_3/mmc), fcc Al (space group Fm-3m) and O₂ molecules.", "Magnetism: no moments survive from a start with parallel spins. Er's 4f moment is left out, since its 4f electrons are held in the core.", "Band gap (optB86b-vdW): 4.77 eV, direct, at Γ."]}, "run_times": {"this_calculation": ["The learned potential PET-OMat, first guess at the structure, which DFT may not use (80 atoms): 11 s on 4 vCPUs (Intel Xeon).", "VASP, optB86b-vdW single point, 2 runs (80 atoms): 4.8 min (2×2×2 k-mesh, spin-polarised, light settings) and 5.8 min (3×3×3 k-mesh) on 32 vCPUs.", "The learned potential PET-OMat, finite-difference Hessian to precondition DFT's relaxation (80 atoms): 13 s on 4 vCPUs (AMD EPYC).", "VASP, optB86b-vdW relaxation (80 atoms, 2×2×2 k-mesh, 6 steps): 23 min on 32 vCPUs (Intel Xeon).", "VASP, optB86b-vdW single point with band energies (80 atoms, 3×3×3 k-mesh, bands at 10 k-points): 15 min on 32 vCPUs (AMD EPYC).", "Together these used 26 vCPU-hours."]}}